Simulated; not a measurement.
{"formula": "Rb2Ni2PtSe4", "space_group": "Fmmm", "property": "effective masses", "method": {"name": "r²SCAN+rVV10 without spin–orbit coupling or phonons, as the bare bands' conductivity masses, averaged over each edge's carriers at 300 K", "program": "The DFT code and BoltzTraP2 26.3.1", "known_error": "We have no test on the edges of a gap that may lie between d levels, whose masses depend strongly on the functional."}, "notes": ["A carrier's mass is the harmonic mean over directions.", "The distance to the next band is the least at one k-point, among the states within 0.1 eV of the edge.", "Spin–orbit coupling on its heavy atoms can change the masses markedly.", "Coordinates of k are in the reciprocal axes of the conventional cell."], "caution": "Some of these results are doubtful; see the notes after them.", "structure": {"cell": {"a": 6.036, "b": 11.022, "c": 13.326}, "sites": [["Rb", "8i", 0, 0, 0.3483], ["Ni", "8e", 0.25, 0.25, 0], ["Pt", "4a", 0, 0, 0], ["Se", "16m", 0, 0.1726, 0.117]], "relaxed_in": "r²SCAN+rVV10", "starting_structure": "a calculated one from the Open Quantum Materials Database"}, "values": {"electron_mass_mₑ": 1.3, "electron_masses_by_direction_mₑ": {"along a": 0.99, "along c": 1.1, "along b": 2.2}, "electron_density_of_states_mass_mₑ": 3.4, "effective_density_of_conduction_states_at_300_K_per_cm3": 1.6e+20, "conduction_bottom_at": "near k = (0.47, 0, 1)", "distance_to_the_next_conduction_band_eV": 0.38, "hole_mass_mₑ": 1.7, "hole_masses_by_direction_mₑ": {"along b": 1.1, "along a": 1.2, "along c": 26}, "hole_density_of_states_mass_mₑ": 4.0, "effective_density_of_valence_states_at_300_K_per_cm3": 2e+20, "valence_top_at": "near k = (0.67, 0, 0)", "distance_to_the_next_valence_band_eV": 0.22}, "ground_state": {"method": "r²SCAN+rVV10", "program": "dft", "energy_above_hull_meV_per_atom": 9, "magnetic_order": "none"}, "notes_on_the_results": {"notes": ["HSE06 puts the conduction bottom near k = (0.18, 0.61, 1), so the electrons' masses may differ from these.", "HSE06 puts the valence top near k = (0.2, 1, 0.2), so the holes' masses may differ from these.", "The gap of these bands, 0.84 eV, is well under HSE06's with spin–orbit coupling, 1.72, but HSE06 can overstate the gaps of such compounds, so either may be the nearer.", "The remaining notes are on the crystal's structure and ground state.", "At its size, the gap in r²SCAN+rVV10 is typically 20 to 40% too narrow, by our tests, and can be under half the real one."]}, "run_times": {"this_property": ["r²SCAN+rVV10 single point with band energies, 2 runs (9 atoms, 5×5×5 k-mesh): 14 s (bands at 2 k-points) and 31 s (bands at 51 k-points) on 4 vCPUs (Intel Xeon).", "r²SCAN+rVV10 single point with band energies, 4 runs (9 atoms, 5×5×5 k-mesh): from 12 s to 24 s (both of those: bands at 320 k-points) on 16 vCPUs, summing to 75 s.", "BoltzTraP2, band interpolation and Boltzmann transport (9 atoms, 5 bands, 542 irreducible k-points): 7 s on 4 vCPUs (Intel Xeon).", "Together these used 23 vCPU-minutes."]}}